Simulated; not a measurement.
{"material": "amorphous Hf₇₂Al₂₀La₈ oxide", "family": "amorphous high-κ oxides", "design": {"base": "Hf", "second": "Al", "second_percent": 20, "third": "La", "third_percent": 8, "fourth": null, "fourth_percent": 0, "nitrogen": 0}, "nominal_atomic_percent": {"Al": 6.99, "Hf": 25.17, "La": 2.8, "O": 65.03}, "method": "One cell of this glass, which learned potentials quenched from the melt and DFT then relaxed. One cell's values scatter about the glass's. Springs kept the hot anions from pairing. So fast a quench leaves more disorder than a real glass has, and the composition may really crystallise or unmix. VASP then calculated the cells in r²SCAN+rVV10 at one k-point, without spin. A cell counts as relaxed if no force is over 0.15 eV/Å. A learned potential proposes how the ions follow a strain or a field, and directions in which it slides are pinned. That can leave one cell's modulus a fifth too high. The moduli are Voigt's averages, an upper bound. Neighbours are counted within 1.32 times the cation's usual distance to its three nearest anions, and their means are over the cations. The mean bond length averages each kind of bond's median. The formation energy is from the elements' crystals and molecules, whose runs had their own cutoff and k-meshes, with no correction. The electrons' responses are plain r²SCAN's. The spectrum is of independent electrons on a finer mesh, with the empty bands raised by HSE06's shift. Tauc's line is fitted where α is 30,000 to 200,000 per cm, and no gap is given where it ends well below the cells' lowest transitions. The index is at 633 nm, from ε∞ in a finite field, with that spectrum's dispersion.", "check_against_measurements": {"summary": "Against measurements on dense films and bulk glasses of oxides and oxynitrides, this method's mean error, and its root-mean-square error in a change, were: density 1% low and 5% (45 cases); Young's modulus 18% low and 21% (29 cases); index 1% high and 3% (34 cases); dielectric constant κ 3% low and 37% (76 cases); Tauc gap 13% low and 23% (31 cases, and 1 with no value). Over amorphous materials of all sorts, they were 1% high and 2% for 50 bond lengths, and 1% high and 13% for 53 coordination numbers. No formation energy or thermal conductivity was compared.", "properties": {"density": {"bar": "met", "least_change_taken_as_resolved": "12%"}, "Young's modulus": {"bar": "missed, with an error in a change of 21% (23% among films), against a bar of 11% and 64% for predicting no change", "least_change_taken_as_resolved": "26%"}, "refractive index": {"bar": "missed, with an error in a change of 4.1% among films, against a bar of 3.5% and 19% for predicting no change", "least_change_taken_as_resolved": "7%"}, "dielectric constant κ": {"bar": "missed, with an error in a change of 37% (45% among films), against a bar of 15% and 90% for predicting no change", "least_change_taken_as_resolved": "57%"}, "Tauc gap": {"bar": "missed, with an error in a change of 23%, against a bar of 9% and 39% for predicting no change", "least_change_taken_as_resolved": "26%"}, "mean bond length": {"bar": "missed, with an error in a change of 2.7% among films, against a bar of 2% and 22% for predicting no change", "least_change_taken_as_resolved": "4%"}, "mean coordination number": {"bar": "missed, with an error in a change of 13% (15% among films), against a bar of 10% and 69% for predicting no change", "least_change_taken_as_resolved": "17%"}}}, "atoms_in_the_cell": {"Al": 8, "Hf": 26, "La": 2, "O": 67}, "density_g_per_cm3": 8.42, "youngs_modulus_gpa": 159.137, "mean_coordination": 6.194, "mean_bond_length_angstrom": 2.096, "formation_energy_ev_per_atom": -3.629, "bulk_modulus_gpa": 130.214, "shear_modulus_gpa": 61.381, "failures": [], "structure_from_the_learned_potential": {"cubic_cell_side_angstrom": 10.769, "positions_angstrom": {"Al": [[5.615, 2.786, 2.038], [2.567, 6.962, 5.614], [8.081, 10.205, 0.21], [5.77, 9.742, 9.657], [9.766, 5.365, 4.396], [0.691, 8.235, 3.346], [7.786, 9.29, 7.178], [4.049, 0.456, 1.071]], "Hf": [[9.997, 7.461, 6.432], [8.818, 9.07, 3.501], [8.568, 2.556, 3.25], [1.387, 0.939, 2.983], [0.39, 2.807, 0.591], [8.098, 6.552, 9.555], [9.764, 0.74, 8.675], [4.778, 4.519, 5.209], [1.934, 4.716, 2.963], [7.958, 3.036, 10.316], [6.31, 7.77, 4.944], [4.233, 9.185, 6.892], [8.225, 3.838, 6.906], [6.757, 5.481, 2.419], [6.151, 8.548, 1.648], [3.214, 6.888, 0.942], [10.094, 0.76, 5.486], [1.435, 6.889, 8.72], [3.253, 1.377, 5.987], [0.746, 9.805, 0.349], [6.188, 0.378, 4.655], [6.197, 1.466, 8.163], [4.845, 6.499, 8.199], [10.48, 6.58, 0.904], [2.623, 0.789, 9.072], [3.43, 9.316, 3.626]], "La": [[1.362, 3.969, 6.737], [3.796, 3.88, 9.958]], "O": [[1.611, 9.624, 2.49], [6.206, 5.968, 9.468], [8.887, 2.593, 5.371], [4.135, 10.542, 5.133], [7.888, 9.907, 1.919], [9.967, 2.483, 9.765], [7.093, 10.318, 8.527], [10.267, 6.583, 9.72], [9.627, 9.976, 10.257], [3.071, 2.34, 7.752], [4.027, 8.437, 1.96], [0.83, 10.75, 9.228], [0.439, 4.415, 4.274], [6.798, 3.798, 1.148], [10.5, 9.666, 4.39], [9.23, 10.374, 6.998], [3.336, 3.079, 4.997], [0.388, 0.826, 1.189], [0.356, 8.277, 7.761], [3.036, 5.613, 4.522], [1.043, 6.286, 6.406], [7.429, 7.518, 3.027], [8.468, 6.178, 0.823], [8.133, 2.079, 7.998], [8.154, 0.086, 4.521], [6.011, 3.033, 9.315], [1.928, 8.277, 4.614], [10.151, 7.101, 4.16], [5.274, 4.053, 3.163], [4.87, 8.581, 8.728], [4.011, 5.016, 7.086], [0.424, 4.749, 1.284], [4.236, 8.007, 5.129], [8.456, 4.622, 3.453], [3.237, 4.972, 1.335], [2.817, 10.501, 7.307], [1.535, 6.773, 2.354], [9.303, 5.45, 6.14], [8.459, 7.761, 7.92], [6.239, 9.658, 6.228], [4.523, 2.128, 0.889], [7.648, 1.08, 10.471], [6.623, 1.763, 3.138], [2.74, 10.539, 0.101], [5.51, 6.628, 1.312], [5.481, 1.516, 6.255], [3.051, 7.543, 7.299], [3.404, 6.416, 9.763], [9.176, 2.836, 1.362], [5.778, 9.438, 3.56], [1.508, 4.906, 8.72], [7.109, 8.665, 10.52], [0.028, 1.707, 7.166], [1.486, 0.957, 5.03], [6.027, 7.126, 6.781], [3.506, 0.474, 2.768], [2.033, 2.427, 10.201], [1.472, 7.813, 10.738], [4.725, 0.416, 9.077], [5.408, 10.192, 0.617], [8.26, 8.345, 5.475], [8.397, 4.626, 8.868], [6.464, 4.034, 6.265], [1.762, 2.771, 2.318], [5.977, 5.957, 4.307], [10.235, 8.441, 1.9], [10.226, 1.488, 3.519]]}}, "structure_relaxed_by_dft": {"cubic_cell_side_angstrom": 10.697, "positions_angstrom": {"Al": [[5.547, 2.806, 1.948], [2.637, 6.915, 5.632], [8.078, 10.014, 0.205], [5.724, 9.726, 9.594], [9.674, 5.308, 4.374], [0.702, 8.097, 3.348], [7.598, 9.147, 7.147], [4.022, 0.46, 1.062]], "Hf": [[10.022, 7.659, 6.338], [8.737, 8.97, 3.505], [8.534, 2.424, 3.225], [1.361, 0.926, 2.921], [0.378, 2.807, 0.54], [8.12, 6.525, 9.507], [9.565, 0.64, 8.701], [4.779, 4.284, 5.236], [2.053, 4.603, 3.041], [7.895, 2.975, 10.211], [6.197, 7.662, 4.91], [4.216, 9.271, 6.993], [8.289, 3.823, 6.892], [6.745, 5.414, 2.433], [6.086, 8.48, 1.624], [3.227, 6.797, 0.96], [9.999, 0.693, 5.512], [1.458, 6.836, 8.665], [3.109, 1.401, 5.871], [0.753, 9.698, 0.34], [6.067, 0.435, 4.507], [6.133, 1.436, 7.774], [4.863, 6.569, 8.184], [10.439, 6.514, 0.949], [2.532, 0.805, 8.964], [3.402, 9.243, 3.64]], "La": [[1.203, 3.949, 6.67], [3.797, 3.854, 9.78]], "O": [[1.58, 9.559, 2.54], [6.226, 5.905, 9.364], [8.913, 2.592, 5.3], [4.076, 10.493, 5.138], [7.812, 9.789, 1.909], [9.905, 2.494, 9.638], [7.097, 10.241, 8.563], [10.235, 6.508, 9.682], [9.593, 9.654, 10.175], [3.035, 2.369, 7.636], [3.984, 8.44, 1.913], [0.763, 0.012, 9.203], [0.446, 4.404, 4.218], [6.699, 3.824, 1.053], [10.358, 9.365, 4.685], [9.137, 10.198, 6.978], [3.018, 3.143, 4.85], [0.377, 0.807, 1.13], [0.429, 8.301, 7.77], [3.158, 5.6, 4.524], [1.068, 6.309, 6.397], [7.329, 7.441, 3.027], [8.421, 6.144, 0.869], [8.06, 1.98, 7.854], [8.059, 0.14, 4.434], [5.976, 2.789, 9.191], [1.93, 8.176, 4.608], [10.018, 7.015, 4.052], [5.228, 4.001, 3.162], [4.677, 8.548, 8.892], [4.113, 5.078, 7.021], [0.455, 4.709, 1.263], [4.219, 8.001, 5.184], [8.379, 4.529, 3.436], [3.239, 4.883, 1.333], [2.636, 10.464, 7.188], [1.573, 6.699, 2.386], [9.307, 5.436, 6.118], [8.492, 7.678, 7.852], [6.211, 10.14, 6.324], [4.461, 2.123, 0.812], [7.948, 0.988, 10.386], [6.578, 1.754, 2.974], [2.754, 10.477, 0.054], [5.438, 6.558, 1.356], [5.26, 1.906, 5.844], [3.072, 7.555, 7.3], [3.428, 6.327, 9.691], [9.106, 2.838, 1.355], [5.713, 9.338, 3.572], [1.527, 4.85, 8.653], [7.047, 8.523, 10.451], [10.68, 1.677, 7.154], [1.386, 0.88, 4.958], [6.033, 7.7, 6.943], [3.541, 0.478, 2.775], [2.025, 2.43, 10.092], [1.502, 7.73, 10.695], [4.67, 0.32, 8.678], [5.433, 10.21, 0.589], [8.055, 8.325, 5.435], [8.378, 4.556, 8.849], [6.504, 4.036, 6.38], [1.747, 2.73, 2.269], [6.007, 5.811, 4.457], [10.183, 8.407, 1.934], [10.112, 1.235, 3.449]]}}, "run_times": ["melt and quench on the learned potential PET-MAD-S 1.6 (with VASP's single points, to correct its pressure), 6 runs (100 to 103 atoms): 3,838 to 7,749 s each on 4 vCPUs (AMD EPYC, Intel Xeon).", "r²SCAN+rVV10 relaxation in VASP, 6 runs (100 to 103 atoms): 350 to 3,357 s each on 16 vCPUs (AMD EPYC, Intel Xeon).", "r²SCAN response to a field in VASP, 4 runs (100 to 103 atoms): 1,027 to 2,878 s each on 16 vCPUs (AMD EPYC, Intel Xeon).", "r²SCAN+rVV10 force constants in VASP, 4 runs (100 to 103 atoms): 614 to 1,215 s each on 16 vCPUs (AMD EPYC, Intel Xeon).", "r²SCAN+rVV10 elastic constants in VASP, 5 runs (100 to 103 atoms): 1,028 to 2,145 s each on 16 vCPUs (AMD EPYC, Intel Xeon).", "HSE06 levels in VASP, 4 runs (100 to 103 atoms): 189 to 430 s each on 16 vCPUs (AMD EPYC, Intel Xeon).", "r²SCAN optical spectrum in VASP, 4 runs (100 to 103 atoms): 740 to 1,068 s each on 16 vCPUs (AMD EPYC, Intel Xeon).", "r²SCAN+rVV10 elastic constants in VASP, with no result: 1,677 s on 16 vCPUs (AMD EPYC)."]}